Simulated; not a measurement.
{"formula": "CsRbTiF6", "space_group": "P312", "property": "Bader charges", "method": {"name": "r²SCAN, with Bader's analysis of the density", "program": "our DFT code", "known_error": "In our tests on over 100 crystals, our DFT code's and VASP's mean charges of an element differed by 0.01 e in the median, and by about 0.3 e at most, in perchlorates, where our DFT code's match a calculation with all the electrons."}, "notes": ["A Bader charge is not an oxidation state: in a salt it's usually smaller, and in an alloy it also counts how the atoms share the space.", "Our own script averages the atoms' charges, and gives any maximum of the density on a bond between two like atoms of a non-metal or metalloid to those atoms.", "The remaining notes are on the crystal's structure and ground state.", "The gap of a halide in r²SCAN is typically 25 to 35% too narrow, by our tests."], "structure": {"cell": {"a": 6.476, "c": 5.577}, "sites": [["Cs", "1a", 0, 0, 0], ["Rb", "1d", "1/3", "2/3", 0.5], ["Ti", "1f", "2/3", "1/3", 0.5], ["F", "6l", 0.4275, 0.0956, 0.6917]], "relaxed_in": "r²SCAN", "starting_structure": "a calculated one from the Alexandria database"}, "values": {"mean_charges_e": {"Cs": 0.95, "Rb": 0.92, "Ti": 2.54, "F": -0.74}, "mean_basin_volumes_Å3": {"Cs": 38.5, "Rb": 26.2, "Ti": 6.5, "F": 17.5}}, "ground_state": {"method": "r²SCAN", "program": "our DFT code", "energy_above_hull_meV_per_atom": 62, "magnetic_order": "none"}, "notes_on_the_results": {"notes": ["The basins leave out 13% of the cell, where the density is under 0.001 electrons per bohr³."]}, "run_times": {"this_property": ["Our DFT code, r²SCAN single point with Bader charges (9 atoms, 252 k-points): 20 s on 4 vCPUs (Intel Xeon)."]}}